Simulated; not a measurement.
{"formula": "Sr3Mg2In", "space_group": "P-3m1", "property": "optical response and colour of a metal", "method": {"name": "r²SCAN", "program": "dft", "known_error": "In our tests on 21 metals, its reflectance near 633 nm missed the measured one by 4 percentage points in the median, but by 19 to 28 in copper, TiN and AuAl₂, and in an earlier test by 38 in VN."}, "notes": ["The spectrum is that of independent particles, without local fields or spin–orbit coupling. The free electrons' damping isn't calculated, but taken as 0.1 eV. The transitions between bands are smeared by 0.1 eV, and their lifetimes, which would smooth peaks and dips, are left out.", "A reflectance is a flat surface's at normal incidence, and the colour is that of its mirror reflection in daylight. They and ε are means over polarisations. The film is free-standing and has that mean ε, and the sunlight is AM1.5G. The sphere is far smaller than the wavelength, and a value for a range is a mean over photon energy.", "The lowest plasmon is taken as the first energy at which ε₁ rises through zero with an ε₂ under 2, or under 5 if that zero is sharp. The strongest peak of energy loss can lie far higher. Over 8 eV ε₁ often grazes zero, so the plasmon can be many eV wide, and another zero could have counted. Its energy hasn't been tested against measurement."], "values": {"unscreened_plasma_energy_of_free_electrons_eV": 3.24, "polarisation_of_plasmon_and_onset": "none, as they are those of the mean ε", "lowest_plasmon_eV": 9.69, "interband_onset_eV": null, "reflectance_percent": {"450 nm": 61, "550 nm": 66, "633 nm": 60, "650 nm": 59}, "permittivity_at_633_nm": {"ε1": -7.0, "ε2": 16}, "interband_ε2": {"0.5 eV": 68, "0.75 eV": 21, "1 eV": 15, "1.25 eV": 13, "1.5 eV": 16, "2 eV": 15, "3 eV": 5.2, "5 eV": 1.7}, "plasmonic_quality_−ε1/ε2_at_633_nm": 0.45, "colour_CIELAB": {"L*": 84, "a*": -4, "b*": 3, "C*": 5}, "sunlight_absorbed_by_an_opaque_piece_percent": 36, "daylight_through_a_10_nm_film_percent": 34, "width_of_hyperbolic_range_eV": 0.0, "absorption_of_a_small_sphere_in_water_um2_per_um3": {"400 to 700 nm": 31, "700 to 1350 nm": 8.3}, "mean_interband_ε2_from_800_to_2500_nm": 21}, "structure": {"cell": {"a": 5.836, "c": 14.35}, "sites": [["Sr", "2c", 0, 0, 0.2441], ["Sr", "2d", "1/3", "2/3", 0.0829], ["Sr", "2d", "1/3", "2/3", 0.5893], ["Mg", "1a", 0, 0, 0], ["Mg", "1b", 0, 0, 0.5], ["Mg", "2d", "1/3", "2/3", 0.3356], ["In", "2d", "1/3", "2/3", 0.8341]], "relaxed_in": "r²SCAN", "starting_structure": "a calculated one from the Alexandria database"}, "ground_state": {"method": "r²SCAN", "program": "dft", "energy_above_hull_meV_per_atom": 46, "magnetic_order": "none"}, "notes_on_the_results": {"notes": ["The free electrons' plasma energy is 3.24 eV (3.2 across c and 3.3 along c). With the transitions between bands, the lowest plasmon lies at 9.69 eV, where the mean ε₁ rises through zero and ε₂, with the free electrons' part, is 0.25.", "Up to 8 eV, the mean ε₂ of the transitions between bands has local peaks of 17 at 1.7 eV, 4.5 at 4.1 eV and 1.5 at 7.0 eV. It is already over 1 at 0.3 eV, the lowest energy that is looked at, so no onset is given. A clear window, in which it stays under 1 just above the plasmon, is looked for only where the plasmon lies under 5 eV.", "Between 0.5 and 5 eV, a small sphere of it in water absorbs with its most prominent peak at 4.73 eV, where its cross-section for each volume is 218 μm² per μm³ and ε is −2.8 + 2.0i. The sphere's plasmon needs ε₁ near −3.5 and a small ε₂."]}, "run_times": {"this_property": ["r²SCAN single point with independent-particle optics (12 atoms, 144 k-points, 207 bands, k·p interpolation between the k-points): 2.0 min on 4 vCPUs (AMD EPYC)."]}}